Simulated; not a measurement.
{"formula": "Ti2MnPdPt2Al2", "space_group": "P-4m2", "property": "orbital make-up of the electronic states", "method": {"name": "r²SCAN, with Löwdin's projections of the states", "program": "our DFT code", "known_error": "In our tests on 61 crystals, our DFT code and VASP agreed within 0.05 eV on a centre and 1 point on a share nine times in ten, but another choice of orbitals often changes a share by 10 to 60% of itself, and typically moves a centre by 0.1 eV, or by 0.3 for an early metal's d and 0.7 for a metal's p."}, "notes": ["Our DFT code projects the states on free atoms' orbitals, made orthogonal by Löwdin's method, and our own script averages over energy, so counts and shares are approximate.", "A shell's centre is the mean energy of the middle 80% of its filled states, over all its element's atoms, and its marks are the means around their 10% and 90% points. Its count includes its share of the bonds, so a formally empty shell has one too.", "Energies are from the Fermi level, and states are counted down to −12 eV, or −17 for Ti 3d and Al 3p. A shell may have gaps between its marks, so its centre is a mean and needn't be a level. Weight in a distant band can pull a mark far out, and the centre too.", "Densities of states are of both spins, and are converged to about 5%, except beside narrow peaks and in dips. Those at the Fermi level are averaged over about 0.1 eV, so beside a steep edge they take in its tail.", "The rest of the states lies in shells that aren't named, such as most elements' outer s, or in no orbital, as between the atoms. Most metals' empty p shells aren't projected on, so their neighbours' counts and shares take in part of that weight.", "These states are calculated without spin–orbit coupling, which would split Pt 5d.", "The remaining notes are on the crystal's structure and ground state.", "r²SCAN can give a metal moments that are too large, or that the real one lacks, and can choose the wrong order."], "structure": {"cell": {"a": 4.368, "c": 6.194}, "sites": [["Ti", "2g", 0, 0.5, 0.2455], ["Mn", "1a", 0, 0, 0], ["Pd", "1c", 0.5, 0.5, 0.5], ["Pt", "1b", 0.5, 0.5, 0], ["Pt", "1d", 0, 0, 0.5], ["Al", "2g", 0, 0.5, 0.748]], "relaxed_in": "r²SCAN", "starting_structure": "a calculated one from the Open Quantum Materials Database"}, "values": {"filled_shells": {"Ti 3d": {"electrons_per_atom": 2.8, "centre_eV": -2.52, "lower_mark_eV": -5.7, "upper_mark_eV": -0.3}, "Mn 3d": {"electrons_per_atom": 5.8, "centre_eV": -2.32, "lower_mark_eV": -4.3, "upper_mark_eV": -0.5}, "Pd 4d": {"electrons_per_atom": 9.3, "centre_eV": -3.86, "lower_mark_eV": -5.7, "upper_mark_eV": -1.9}, "Pt 5d": {"electrons_per_atom": 8.9, "centre_eV": -4.54, "lower_mark_eV": -5.9, "upper_mark_eV": -2.6}, "Al 3p": {"electrons_per_atom": 2.6, "centre_eV": -3.86, "lower_mark_eV": -6.7, "upper_mark_eV": -0.8}}, "states_at_the_fermi_level_per_eV_per_atom": 0.51, "mean_states_per_eV_per_atom_in_ranges_from_the_fermi_level": {"−1.5 to 0 eV": 0.57, "−0.3 to 0 eV": 0.49, "0 to 0.3 eV": 0.66, "0 to 1.5 eV": 0.89}, "shares_at_the_fermi_level_percent": {"Ti 3d": 41, "Mn 3d": 23, "Pt 5d": 12, "Al 3p": 11, "Pd 4d": 5, "the rest": 9}, "states_at_the_fermi_level_per_eV_per_atom_of_its_element": {"Ti 3d": 0.84, "Mn 3d": 0.94, "Pd 4d": 0.21, "Pt 5d": 0.24, "Al 3p": 0.22}}, "ground_state": {"method": "r²SCAN", "program": "our DFT code", "energy_above_hull_meV_per_atom": 47, "magnetic_order": "antiferromagnetic"}, "notes_on_the_results": {"notes": ["Within 1.5 eV of the Fermi level the density of states, per eV and atom and averaged over about 0.1 eV, is highest (1.52) at +1.30 eV. Within 1.5 eV of the Fermi level it is lowest (0.28) at −1.25 eV."]}, "run_times": {"this_property": ["Our DFT code, r²SCAN single point with density of states (16 atoms, 6×6×6 k-mesh, 11×11×11 k-mesh for the density of states, spin-polarised): 85 s on 16 vCPUs (AMD EPYC)."]}}